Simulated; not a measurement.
{"formula": "ZrSnSeS3", "space_group": "Pmn2_1", "property": "relaxed structure and formation energy", "method": {"name": "r²SCAN+rVV10", "program": "dft", "known_error": "On layered crystals in our tests, it missed measured formation enthalpies by 0.08 eV per atom and volumes by 1.9% on average. Its competing phases and elements may have used any of our builds. Put on one zero, their energies agreed within 0.13 meV per atom in nine of ten, but about one magnetic run in fifty ended in another state."}, "notes": ["The values with spin–orbit coupling rest on a further run, with no atom moved. All the others leave it out.", "The hull is built from a list of measured and predicted phases of these elements, in the same method. Most of those were relaxed by a learned potential and then loosely by DFT, which in a few left the potential's cell as it was.", "In our tests the cohesive energies of 22 transition metals missed by 0.4 eV per atom on average, and a compound carries its elements' errors in proportion.", "A label such as S1 counts that element's sites, in the structure's order.", "Our list of phases has no other structure of this formula, so none was compared."], "caution": "Some of these results are doubtful; see the notes after them.", "structure": {"cell": {"a": 3.7, "b": 6.507, "c": 12.041}, "sites": [["Zr", "2a", 0, 0.0716, 0], ["Sn", "2a", 0, 0.4187, 0.4822], ["Se", "2a", 0, 0.4083, 0.8558], ["S", "2a", 0, 0.0767, 0.3732], ["S", "2a", 0, 0.7301, 0.1083], ["S", "2a", 0, 0.7543, 0.6104]], "relaxed_in": "r²SCAN+rVV10", "before_relaxation": {"source": "a calculated one from the Open Quantum Materials Database", "space_group": "Pmn2_1", "cell": {"a": 3.718, "b": 6.552, "c": 12.837}, "sites": [["Zr", "2a", 0, 0.0242, 0], ["Sn", "2a", 0, 0.4647, 0.4813], ["Se", "2a", 0, 0.3595, 0.8615], ["S", "2a", 0, 0.1218, 0.3792], ["S", "2a", 0, 0.6827, 0.1015], ["S", "2a", 0, 0.8011, 0.6035]]}}, "values": {"formation_energy_eV_per_atom": -1.06, "energy_above_hull_meV_per_atom": 79, "cohesive_energy_eV_per_atom": 4.62, "band_gap_eV": 0.32, "gap_is_direct": false, "least_direct_gap_eV": 0.85, "density_g_per_cm3": 4.41, "volume_Å3_per_atom": 24.16, "magnetic_order": "none", "formation_energy_with_spin_orbit_eV_per_atom": -1.057, "band_gap_with_spin_orbit_eV": 0.28, "least_direct_gap_with_spin_orbit_eV": 0.82, "dimensions_of_bonding": 2, "is_polar": true, "nearest_neighbours_Å": {"Zr–S": 2.54, "Sn–S": 2.58, "Sn–Se": 2.65}, "neighbours": {"Zr": "5 S (2 at 2.54, 1 at 2.58 and 2 at 2.59 Å) and 1 Se at 2.80 Å [ZrS₅Se octahedron, angles 86 to 97°]", "Sn": "4 S (3 at 2.58 and 1 at 2.67 Å) and 2 Se at 2.65 Å [SnS₄Se₂ octahedron, angles 88 to 94°]", "Se": "2 Sn at 2.65 Å and 1 Zr at 2.80 Å", "S1": "1 Sn at 2.58 Å and 2 Zr at 2.59 Å", "S2": "1 Zr at 2.58 Å and 2 Sn at 2.58 Å", "S3": "2 Zr at 2.54 Å and 1 Sn at 2.67 Å"}, "shortest_distances_of_other_pairs_Å": {"Zr–Sn": 3.69, "Zr–Zr": 3.7, "Sn–Sn": 3.7}, "lowest_mixture_of_other_formulas": [{"formula": "ZrS2", "space_group": "P-3m1", "share_of_atoms": 0.5, "formation_energy_eV_per_atom": -1.796, "structure_is_from": "the Materials Project"}, {"formula": "SnS2", "space_group": "P-3m1", "share_of_atoms": 0.25, "formation_energy_eV_per_atom": -0.521, "structure_is_from": "the Materials Project"}, {"formula": "SnSe2", "space_group": "P-3m1", "share_of_atoms": 0.25, "formation_energy_eV_per_atom": -0.443, "structure_is_from": "the Materials Project"}], "energy_above_that_mixture_meV_per_atom": 79}, "notes_on_the_results": {"notes": ["DFT reaches this structure both by itself and after a learned potential has taken the relaxation's first steps. No distortion of lower symmetry was looked for, except any that an order of spins or orbitals brings, so the crystal may be unstable against one.", "With a gap as narrow as this crystal's, r²SCAN+rVV10 can put the wrong valley lowest, as it does in Ge.", "Through its 1 Se and 5 S, Zr shares edges with 2 Zr and 4 Sn. Through its 2 Se and 4 S, Sn shares edges with 4 Zr and 2 Sn.", "The strongest bonds, judged by their lengths, form layers, and the shortest contact between those is Se–S at 3.62 Å.", "The formation energy is relative to ω-Zr (lower in r²SCAN+rVV10 than its usual form), grey Sn, trigonal Se and orthorhombic S₈.", "No moments survive from a start with parallel spins.", "The band gap is indirect, from a point near k = (0, 0.11, 0) to the zone-boundary point k = (0.5, 0.5, 0.5). The least direct gap lies at Γ. Here k is in the reciprocal axes of the conventional cell.", "In r²SCAN+rVV10, a gap as narrow as this crystal's is often half the real one, or less."]}, "run_times": {"relaxation_and_ground_state": ["The learned potential PET-MAD, first guess at the structure, which DFT may not use (12 atoms): 10 s on 4 vCPUs (AMD EPYC).", "r²SCAN+rVV10 single point, 5 runs (12 atoms): from 11 s (48 k-points) to 28 s (30 k-points, spin-polarised) on 4 vCPUs (AMD EPYC), summing to 96 s.", "r²SCAN+rVV10 single point, 2 runs (12 atoms, 192 k-points): 11 to 13 s each on 16 vCPUs (AMD EPYC).", "r²SCAN+rVV10 relaxation, 2 runs (12 atoms): 9 s (150 k-points, 2 steps) and 20 s (64 k-points, 10 steps) on 16 vCPUs (AMD EPYC).", "r²SCAN+rVV10 relaxation, 2 runs (12 atoms, 30 k-points): 20 s (4 steps) and 30 s (7 steps) on 4 vCPUs (AMD EPYC).", "r²SCAN+rVV10 single point with band energies (12 atoms, 80 k-points, bands at 116 k-points): 18 s on 16 vCPUs (AMD EPYC).", "r²SCAN+rVV10 single point with band energies (12 atoms, 80 k-points, bands at 22 k-points): 24 s on 4 vCPUs (AMD EPYC).", "r²SCAN+rVV10+SOC single point with band energies (12 atoms, 48 k-points, bands at 14 k-points): 17 s on 16 vCPUs (AMD EPYC).", "Together these used 35 vCPU-minutes."]}}